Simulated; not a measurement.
{"formula": "CaAg2IrF8", "space_group": "P2/m", "property": "band gap", "method": {"name": "HSE06, without phonons or spin–orbit coupling", "program": "dft", "known_error": "In our one test on a magnet of a 4d or 5d metal HSE06's gap was about 2 eV wider than the measured one, and in 44 magnetic insulators of 3d metals it missed by 0.7 eV on average."}, "notes": ["HSE06 with spin–orbit coupling isn't set up here for magnets.", "Spin–orbit coupling, which is left out, may change this gap.", "An atomic sphere holds only a third to three quarters of a 4d or 5d ion's spin.", "Coordinates of k are in the reciprocal axes of the conventional cell.", "The remaining notes are on the crystal's structure and ground state.", "Without a U, r²SCAN can turn an insulating oxide or halide with moments into a metal.", "The magnetic orders were compared without spin–orbit coupling, which is strong on Ir, and can change which is lowest.", "r²SCAN can give a metal moments that are too large, or that the real one lacks, and can choose the wrong order."], "caution": "The crystal's structure or ground state is in some doubt; see the notes after the results.", "structure": {"cell": {"a": 4.174, "b": 7.189, "c": 5.612, "beta": 96.53}, "sites": [["Ag", "2i", 0, 0.2502, 0], ["Ca", "1g", 0.5, 0, 0.5], ["Ir", "1h", 0.5, 0.5, 0.5], ["F", "2m", 0.0252, 0, 0.2651], ["F", "2n", 0.1004, 0.5, 0.2867], ["F", "4o", 0.4205, 0.2855, 0.7083]], "relaxed_in": "r²SCAN", "starting_structure": "a calculated one from the Alexandria database"}, "values": {"band_gap_eV": 0.64, "gap_type": "direct", "valence_top_at": "zone-boundary point k = (0.5, 0, −0.5)", "conduction_bottom_at": "zone-boundary point k = (0.5, 0, −0.5)", "least_direct_gap_eV": 0.64, "band_gap_with_spin_orbit_eV": null, "sizes_of_the_largest_moments_within_atomic_spheres_μB": {"Ir": 0.54}}, "ground_state": {"method": "r²SCAN", "program": "dft", "energy_above_hull_meV_per_atom": 54, "band_gap_eV": 0.0, "band_gap_with_spin_orbit_eV": 0.0, "magnetic_order": "ferromagnetic", "kind_of_order_is_decided_in_this_method": false}, "notes_on_the_results": {"notes": ["Both edges belong to the minority spin.", "The structure was relaxed as a metal's, since r²SCAN leaves it no gap.", "The remaining notes are on the crystal's structure and ground state.", "The magnetic order is undecided, since the lowest states are too close to rank with confidence.", "The ground state's Fermi level lies about 0.4 eV below a gap of about 2.1 eV, with 1 hole between them for every 12 atoms."]}, "run_times": {"this_property": ["HSE06 single point with band energies, 3 runs (12 atoms, 90 k-points, spin-polarised): from 58 s to 78 s (both of those: bands at 15 k-points) on 16 vCPUs (AMD EPYC), summing to 3.4 min.", "PBEsol+U single point, 2 runs (12 atoms, 20 k-points, spin-polarised): 8 to 10 s each on 4 vCPUs (AMD EPYC).", "PBEsol+U search for the lowest filling of the orbitals (12 atoms, 20 k-points, spin-polarised, light settings): 37 s on 4 vCPUs (AMD EPYC).", "Together these used 58 vCPU-minutes."]}}